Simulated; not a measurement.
{"formula": "Ce2UTaN4", "space_group": "P2/m", "property": "magnetic ground state among collinear orders", "method": {"name": "r²SCAN", "program": "dft", "known_error": "On compounds of Ce, Yb and the actinides in our tests, it told rightly whether a magnet has a net moment or is an antiferromagnet in 29 of 41, and gave moments to 30 of 43 that have no magnetic order. Its competing phases and elements may have used any of our builds. Put on one zero, their energies agreed within 0.13 meV per atom in nine of ten, but about one magnetic run in fifty ended in another state."}, "notes": ["The moments are spins alone, and a site's is that within a sphere whose radius is about 0.4 of its atom's shortest bond.", "A label such as Ce1 counts that element's sites, in the structure's order.", "The values with spin–orbit coupling rest on a further run, with no atom moved and the spins started along c. All the others leave it out. A small change in an actinide's spin doesn't show that the coupling matters little.", "r²SCAN leaves the 4f electron of trivalent Ce at the Fermi level, which can make an insulator a metal. A partly filled 4f shell has several states in r²SCAN, and a calculation can end in one that is up to 0.1 eV per atom above the lowest.", "A partly filled 5f shell has several states in r²SCAN, and a calculation can end in one that is up to 0.1 eV per atom above the lowest, with another gap and another ranking of the magnetic orders. In our tests, r²SCAN's volumes for metals with moments on uranium ran from 4% too small to 7% too large. In our tests against measurement, r²SCAN bound U₂N₃ too strongly, by 0.12 to 0.15 eV per atom, though it had UN's formation energy right.", "The moments on uranium are the spins alone, without the orbital moment, which opposes the spin and is usually as large or larger. The real moments on uranium, and their order, may be quite different, and in many such metals they vanish.", "DFT can miss strong correlation in the 5f bands of uranium, so the real states at the Fermi level may be quite different.", "r²SCAN can give a metal moments that are too large, or that the real one lacks, and can choose the wrong order.", "The moment on Ce is the spin alone, without the orbital moment, which opposes the spin and is usually larger."], "caution": "Some of these results are doubtful; see the notes after them.", "structure": {"cell": {"a": 5.825, "b": 3.344, "c": 6.003, "beta": 107.97}, "sites": [["Ce", "1a", 0, 0, 0], ["Ce", "1e", 0.5, 0.5, 0], ["U", "1f", 0, 0.5, 0.5], ["Ta", "1g", 0.5, 0, 0.5], ["N", "2m", 0.2567, 0, 0.7122], ["N", "2n", 0.2795, 0.5, 0.2955]], "relaxed_in": "r²SCAN", "starting_structure": "a calculated one from the Alexandria database"}, "values": {"magnetic_order": "ferrimagnetic", "kind_of_order_is_decided_in_this_method": false, "net_moment_μB_per_formula_unit": 0.66, "magnetisation_T": 0.069, "site_moments_μB": {"Ce1": -0.54, "Ce2": 0.09, "U": 0.95, "N1": -0.03}, "spin_polarisation_at_fermi_level_percent": -11, "with_spin_orbit": {"sizes_of_spin_moments_μB": {"Ce": {"from": 0.09, "to": 0.34}, "U": 0.69}, "net_spin_moment_μB_per_formula_unit": 0.59}, "without_it_on_the_same_k_points": {"sizes_of_spin_moments_μB": {"Ce": {"from": 0.11, "to": 0.54}, "U": 0.96}, "net_spin_moment_μB_per_formula_unit": 0.69}, "list_of_orders": [{"order": "the ground state's order (spins opposed in none of the U–U pairs at 3.34 Å, none at 5.83 Å, none at 6.01 Å and all of the Ce1–U pairs at 3.44 Å)", "energy_meV_per_magnetic_atom": 0}, {"order": "spins opposed in none of the U–U pairs at 3.34 Å, all at 5.83 Å, none at 6.01 Å and all of the Ce1–U pairs at 3.44 Å (0.4 μB on Ce)", "energy_meV_per_magnetic_atom": 1.2}, {"order": "spins opposed in none of the U–U pairs at 3.34 Å, half at 5.83 Å, none at 6.01 Å and all of the Ce1–U pairs at 3.44 Å", "energy_meV_per_magnetic_atom": 2.8}, {"order": "spins opposed in all of the U–U pairs at 3.34 Å, all at 5.83 Å, all at 6.01 Å and half of the Ce1–U pairs at 3.44 Å", "energy_meV_per_magnetic_atom": 32}]}, "ground_state": {"method": "r²SCAN", "program": "dft", "energy_above_hull_meV_per_atom": 33}, "notes_on_the_results": {"notes": ["By their coarse meshes of k-points, the list's energies can be several meV off.", "The polarisation is averaged over about 0.1 eV, and is negative since it favours the minority spin.", "The magnetic order is undecided, since the lowest states are too close to rank with confidence. One of them has opposed spins and no net moment, and the values are for another. Spins are parallel out to 3.34 Å, and opposed in all of the Ce1–U pairs at 3.44 Å.", "This is the lowest state found from 12 collinear starts. The list's distances and energies, per magnetic atom, are from rougher runs with fewer k-points, on the structure relaxed from parallel spins. Some spins of a parallel start turned over by themselves, so there is no relaxed parallel state to compare with. The list leaves out further states, from +4.0 up. The atoms that count as magnetic here are half of the Ce and all of the U."]}}